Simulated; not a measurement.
{"reaction": "Hf(OMe)3(OSiMe3) → Hf(OMe)3 + OSiMe3", "what": "Loss of OSiMe3 from trimethoxo(trimethylsiloxo)hafnium as a radical, in the gas", "ligands": {"OMe": "methoxo", "OSiMe3": "trimethylsiloxo"}, "about": "Each species is calculated as one uncharged molecule in vacuum, in its lowest form found, whatever its form in a real solid, liquid or vapour. Molecules are chosen to fill series, and some have never been made.", "series": ["Loss of OSiMe3 from M(OMe)3(OSiMe3) as a radical, in the gas", "Loss of X from Hf(OMe)3X as a radical, in the gas", "Loss of OSiMe3 from Hf(OSiMe3)Z3 as a radical, in the gas"], "method": {"program": "The DFT code, in Gaussian basis sets, with all electrons and scalar relativity (X2C).", "structures": "Shapes, conformers and spins were searched with the learned potential OrbMol-v2. The lowest few of each spin were then relaxed in PBE0-D3(BJ), which also gave the harmonic vibrations. That used x2c-TZVPPall on C and H, and the energies' basis on other atoms.", "energies": "Single points on those structures, each with a search for lower electronic states, in x2c-TZVPPall (quadruple zeta from K on) with added diffuse functions, and with no counterpoise correction. Open shells are unrestricted, and so is a singlet where that lowers it. Each species has the spin that is lowest in ωB97M-V, which is the main method. ωB97M(2) is a double hybrid. Its second-order term can fail badly for a partly filled d shell, above all in the first row.", "CCSD(T)": "On restricted Hartree–Fock orbitals, in x2c-TZVPPall, plus MP2's change on going to x2c-QZVPPall with added diffuse functions. Hf to Hg instead have cc-pwCVTZ-PP and cc-pwCVQZ-PP, with core potentials. The valence is correlated, with any shells just under it, and the rest is frozen. It isn't extrapolated to a complete basis.", "thermal_terms": "An ideal gas at 1 bar, of rigid rotors with PBE0-D3(BJ)'s unscaled harmonic vibrations. The entropy of modes under about 100 cm⁻¹ is damped by Grimme's formula. Only one conformer counts, so entropies and free energies of floppy molecules are rough. All the methods share these terms, and the spin–orbit shift.", "charges_and_bond_orders": "Intrinsic charges and spin populations come from the DFT code's own form of intrinsic atomic orbitals, and bond orders are Wiberg–Mayer indices in similar orbitals.", "spin_orbit_coupling": "Its shift is that of self-consistent two-component PBE0, in a triple-zeta basis with spin–orbit core potentials on heavy atoms. A light degenerate radical has its first-order lowering instead, and a free F, Cl or Br atom has its hydride's shift plus that lowering (an atom's from the DFT code's built-in PBE atom)."}, "check_against_measurements": "This reaction counts as unchecked, as the check had too few cases like it. On 30 measured transition metals' bond enthalpies (nearly all to F, Cl or methyl, and none of them to Zr or Hf), ωB97M-V is off by a mean of 18 kJ/mol (4.8%), and passes the marks that were set beforehand.", "check_of_the_search": "Of 139 random reactions that were searched again, with 2.5 times the effort and other random starts, 0 of 263 species and 2 of 32 saddles came out over 4 kJ/mol lower. The largest fall in a barrier was 41 kJ/mol (13%). The reaction enthalpies moved by a mean of 0.1 kJ/mol (0.04%). That leaves out 1 whose repeat hadn't ended.", "products_less_reactants": {"enthalpy_at_298_K_kJ_per_mol": {"ωB97M-V": 567.2, "PBE0-D3(BJ)": 546.4, "r²SCAN-D4": 541.9, "ωB97M(2)": 569.7, "CCSD(T)": 580.3}, "agreement": "The 5 values agree on its sign. They span 38 kJ/mol, or 7% of ωB97M-V's.", "its_parts_kJ_per_mol": {"ωB97M-V electronic energy": 574.9, "spin–orbit shift": -0.7, "PBE0-D3(BJ) zero-point energy": -6.7, "heating to 298 K": -0.2}, "PBE0-D3(BJ)_entropy_at_298_K_J_per_mol_K": 193, "ωB97M-V_Gibbs_energy_at_1_bar_kJ_per_mol": {"298 K": 510, "500 K": 467, "700 K": 423}, "D3(BJ)_dispersion's_part_of_PBE0's_value_kJ_per_mol": 12.5}, "the_broken_bond_in_PBE0-D3(BJ)": {"ligand": "OSiMe3", "distances_Å": {"Hf–O": 1.937}, "bond_order": 0.92, "relaxed_force_constant_N_per_m": 371, "ligand's_intrinsic_charge_e": -0.43, "ligand's_Bader_charge_e": -0.69, "electronic_energy_to_part_the_unrelaxed_fragments_kJ_per_mol": 582, "their_relaxation_afterwards_kJ_per_mol": {"the rest": -22, "the ligand": -6}}, "ceilings_on_the_rate": {"method": "A rough ceiling, as no path was searched: the equilibrium constant, times the rate at which the two products would rejoin if every collision of hard spheres 5 Å across did so, and at most kT/h. A barrier to rejoining, a change of spin or the need to line up makes the real rate lower, perhaps by powers of ten. It's the forward rate alone, in the high-pressure limit, so a small molecule at a reactor's pressure can be far slower, and a surface far faster. The rates aren't checked against measurements, and an error of 10 kJ/mol changes one 8-fold at 300 °C. The methods share their entropies, whose error can be tenfold too, and isn't in the spread.", "200 °C": {"log10_of_the_rate_per_s": {"ωB97M-V": -42.5, "PBE0-D3(BJ)": -40.2, "r²SCAN-D4": -39.7, "ωB97M(2)": -42.8, "CCSD(T)": -43.9}, "spread_across_methods_in_powers_of_ten": 4.2, "in_ωB97M-V": {"set_by": "the products' parting", "ΔH_kJ_per_mol": 565, "log10_of_the_prefactor_of_exp(−ΔH/RT)_per_s": 19.9}}, "300 °C": {"log10_of_the_rate_per_s": {"ωB97M-V": -31.5, "PBE0-D3(BJ)": -29.6, "r²SCAN-D4": -29.2, "ωB97M(2)": -31.7, "CCSD(T)": -32.6}, "spread_across_methods_in_powers_of_ten": 3.5, "in_ωB97M-V": {"set_by": "the products' parting", "ΔH_kJ_per_mol": 564, "log10_of_the_prefactor_of_exp(−ΔH/RT)_per_s": 19.9}}, "400 °C": {"log10_of_the_rate_per_s": {"ωB97M-V": -23.7, "PBE0-D3(BJ)": -22.1, "r²SCAN-D4": -21.7, "ωB97M(2)": -23.9, "CCSD(T)": -24.7}, "spread_across_methods_in_powers_of_ten": 3.0, "in_ωB97M-V": {"set_by": "the products' parting", "ΔH_kJ_per_mol": 563, "log10_of_the_prefactor_of_exp(−ΔH/RT)_per_s": 19.9}}}, "species": [{"species": "Hf(OMe)3(OSiMe3)", "name": "trimethoxo(trimethylsiloxo)hafnium", "formula": "C6H18HfO4Si", "spin": "singlet", "starts_relaxed": {"by the learned potential": 40, "by DFT, until clearly higher": 2}, "in_PBE0-D3(BJ)": {"bonds_to_the_centre": [{"ligand": "OMe", "count": 3, "distances_Å": {"Hf–O": 1.913}, "bond_order": 0.97, "relaxed_force_constant_N_per_m": 412, "ligand's_intrinsic_charge_e": -0.39}, {"ligand": "OSiMe3", "count": 1, "distances_Å": {"Hf–O": 1.937}, "bond_order": 0.92, "relaxed_force_constant_N_per_m": 371, "ligand's_intrinsic_charge_e": -0.43}], "angles_degrees": {"O–Hf–O": [109, 110]}, "centre's_charge_e": {"intrinsic": 1.59, "Bader": 2.69}, "dipole_moment_D": 0.84, "highest_filled_level_eV": -7.61, "orbital_gap_eV": 7.25, "zero_point_energy_kJ_per_mol": 626.7, "entropy_at_298_K_J_per_mol_K": 657, "strongest_harmonic_infrared_bands_[cm⁻¹,km/mol]": [[858, 260], [1010, 1049], [1228, 1333], [3004, 371], [3070, 230]], "atoms_Å": "Hf 0.000 0.000 0.000; C -1.007 2.734 -1.542; O -0.585 1.590 -0.888; H -1.870 2.522 -2.182; H -0.209 3.141 -2.172; H -1.300 3.507 -0.823; C 3.243 -0.400 -0.440; O 1.883 -0.234 -0.246; H 3.662 0.439 -1.005; H 3.767 -0.458 0.520; H 3.449 -1.321 -0.996; C -1.620 -2.615 -1.187; O -0.948 -1.519 -0.675; H -0.917 -3.349 -1.593; H -2.212 -3.106 -0.407; H -2.300 -2.314 -1.991; C -1.199 2.175 3.756; Si -0.670 0.402 3.487; C -2.035 -0.760 4.014; C 0.887 0.044 4.457; O -0.366 0.177 1.894; H -0.414 2.867 3.442; H -1.415 2.369 4.809; H -2.098 2.404 3.180; H -2.949 -0.570 3.446; H -1.747 -1.801 3.846; H -2.268 -0.643 5.075; H 0.729 0.186 5.528; H 1.215 -0.986 4.299; H 1.699 0.705 4.146"}}, {"species": "Hf(OMe)3", "name": "trimethoxohafnium", "formula": "C3H9HfO3", "spin": "doublet", "⟨S²⟩_in_ωB97M-V": 0.751, "starts_relaxed": {"by the learned potential": 32, "by DFT, until clearly higher": 1}, "in_PBE0-D3(BJ)": {"bonds_to_the_centre": [{"ligand": "OMe", "count": 3, "distances_Å": {"Hf–O": 1.909}, "bond_order": 1.01, "relaxed_force_constant_N_per_m": 411, "ligand's_intrinsic_charge_e": -0.38}], "angles_degrees": {"O–Hf–O": [120]}, "centre's_charge_e": {"intrinsic": 1.15, "Bader": 2.07}, "centre's_intrinsic_spin_population": 1.04, "dipole_moment_D": 0.01, "highest_filled_level_eV": -4.47, "orbital_gap_eV": 3.16, "zero_point_energy_kJ_per_mol": 324.6, "entropy_at_298_K_J_per_mol_K": 483, "strongest_harmonic_infrared_bands_[cm⁻¹,km/mol]": [[174, 31], [493, 152], [1222, 1393], [3010, 346], [3079, 203]], "atoms_Å": "Hf 0.000 0.000 0.000; C -3.050 -1.047 0.682; O -1.767 -0.606 0.394; H -3.733 -0.807 -0.138; H -3.430 -0.573 1.593; H -3.061 -2.131 0.830; C 1.439 -0.848 -2.841; O 0.834 -0.495 -1.644; H 0.697 -1.205 -3.563; H 2.171 -1.646 -2.682; H 1.959 0.009 -3.280; C 1.607 1.897 2.164; O 0.934 1.097 1.252; H 0.916 2.586 2.661; H 2.382 2.488 1.666; H 2.087 1.282 2.932"}}, {"species": "OSiMe3", "name": "trimethylsiloxyl radical", "formula": "C3H9OSi", "smiles": "C[Si](C)(C)[O]", "spin": "doublet", "⟨S²⟩_in_ωB97M-V": 0.754}], "run_times": ["search over shapes, conformers and spins, with the learned potential OrbMol-v2, 3 runs (14 to 30 atoms): 21 to 210 s each on 4 vCPUs (AMD EPYC).", "PBE0-D3(BJ) relaxations and vibrations, in the DFT code (30 atoms): 456 s on 16 vCPUs (AMD EPYC).", "single points in four functionals, with PBE0's charges and bond orders, in the DFT code (30 atoms): 190 s on 16 vCPUs (AMD EPYC).", "PBE0-D3(BJ) relaxations and vibrations, in the DFT code (16 atoms): 288 s on 8 vCPUs (AMD EPYC).", "single points in four functionals, with PBE0's charges and bond orders, in the DFT code (16 atoms): 140 s on 8 vCPUs (AMD EPYC).", "PBE0-D3(BJ) relaxations and vibrations, in the DFT code (14 atoms): 65 s on 4 vCPUs (AMD EPYC).", "single points in four functionals, with PBE0's charges and bond orders, in the DFT code (14 atoms): 90 s on 4 vCPUs (AMD EPYC).", "PBE0 single points without and with spin–orbit coupling, in the DFT code (30 atoms): 34 s on 16 vCPUs (AMD EPYC).", "CCSD(T) in a triple-zeta basis, and MP2 in a quadruple-zeta one, in the DFT code (30 atoms): 47 s on one H200.", "PBE0 single points without and with spin–orbit coupling, in the DFT code (16 atoms): 48 s on 8 vCPUs (AMD EPYC).", "CCSD(T) in a triple-zeta basis, and MP2 in a quadruple-zeta one, in the DFT code, in which at least one calculation stopped for want of memory (16 atoms): 110 s on 16 vCPUs (AMD EPYC).", "CCSD(T) in a triple-zeta basis, and MP2 in a quadruple-zeta one, in the DFT code (16 atoms): 1,003 s on 32 vCPUs (AMD EPYC).", "PBE0 single points without and with spin–orbit coupling, in the DFT code (14 atoms): 49 s on 4 vCPUs (AMD EPYC).", "CCSD(T) in a triple-zeta basis, and MP2 in a quadruple-zeta one, in the DFT code (14 atoms): 172 s on 16 vCPUs (AMD EPYC).", "PBE0-D3(BJ) single points of the two unrelaxed fragments, in the DFT code (14 atoms): 46 s on 8 vCPUs (AMD EPYC)."]}